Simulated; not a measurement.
{"formula": "Na3PdCr2S6", "space_group": "C2/m", "property": "relaxed structure and formation energy", "method": {"name": "r²SCAN", "program": "dft", "known_error": "On compounds other than oxides and halides in our tests, it missed measured formation enthalpies by 0.06 eV per atom and volumes by 1.6% on average. Its competing phases and elements may have used any of our builds. Put on one zero, their energies agreed within 0.13 meV per atom in nine of ten, but about one magnetic run in fifty ended in another state."}, "notes": ["A learned potential took the relaxation's first steps, and DFT finished it. No distortion of lower symmetry was looked for, except any that an order of spins or orbitals brings, so the crystal may be unstable against one.", "The hull is built from a list of measured and predicted phases of these elements, in the same method. Most of those were relaxed by a learned potential and then loosely by DFT, which in a few left the potential's cell as it was.", "In our tests the cohesive energies of 22 transition metals missed by 0.4 eV per atom on average, and a compound carries its elements' errors in proportion.", "A label such as Na1 counts that element's sites, in the structure's order.", "Our list of phases has no other structure of this formula, so none was compared.", "Its gap is called direct or indirect in the zone of the magnetic cell, which is twice as large as the crystal's primitive cell and folds its bands.", "r²SCAN can choose the wrong magnetic order, or give one to a crystal that really has none."], "caution": "Some of these results are doubtful; see the notes after them.", "values": {"formation_energy_eV_per_atom": -1.049, "energy_above_hull_meV_per_atom": 48, "cohesive_energy_eV_per_atom": 3.72, "band_gap_eV": 0.29, "gap_is_direct": true, "least_direct_gap_eV": 0.29, "density_g_per_cm3": 3.62, "volume_Å3_per_atom": 18.05, "magnetic_order": "antiferromagnetic", "kind_of_order_is_decided_in_this_method": true, "net_moment_μB_per_formula_unit": 0.0, "dimensions_of_bonding": 3, "is_polar": false, "nearest_neighbours_Å": {"Pd–S": 2.39, "Cr–S": 2.41, "Na–S": 2.81}, "neighbours": {"Na1": "6 S (4 at 2.84 and 2 at 2.86 Å) [NaS₆ octahedron, angles 78 to 102°]", "Na2": "6 S (2 at 2.81, 2 at 2.82 and 2 at 2.86 Å) [NaS₆ octahedron, angles 78 to 103°]", "Pd": "6 S (2 at 2.39 and 4 at 2.52 Å) [PdS₆ octahedron, angles 85 to 95°]", "Cr": "6 S (2 at 2.41, 2 at 2.44 and 2 at 2.45 Å) [CrS₆ octahedron, angles 83 to 95°]", "S1": "1 Pd at 2.39 Å, 2 Cr at 2.45 Å and 3 Na at 2.86 Å", "S2": "2 Cr at 2.41 and 2.44 Å, 1 Pd at 2.52 Å and 3 Na (1 at 2.81, 1 at 2.82 and 1 at 2.84 Å)"}, "shortest_distances_of_other_pairs_Å": {"Na–Na": 3.54, "Cr–Cr": 3.56, "Pd–Cr": 3.59, "Na–Pd": 3.81, "Na–Cr": 3.84}, "lowest_mixture_of_other_formulas": [{"formula": "NaCrS2", "space_group": "R-3m", "share_of_atoms": 0.667, "formation_energy_eV_per_atom": -1.269, "structure_is_from": "the Materials Project"}, {"formula": "Na2Pd3S4", "space_group": "Immm", "share_of_atoms": 0.25, "formation_energy_eV_per_atom": -0.769, "structure_is_from": "our own calculations"}, {"formula": "NaS2", "space_group": "I-42d", "share_of_atoms": 0.083, "formation_energy_eV_per_atom": -0.709, "structure_is_from": "the Materials Project"}], "energy_above_that_mixture_meV_per_atom": 48}, "structure": {"cell": {"a": 6.188, "b": 10.86, "c": 6.75, "beta": 107.24}, "sites": [["Na", "2a", 0, 0, 0], ["Na", "4g", 0, 0.3369, 0], ["Pd", "2d", 0, 0.5, 0.5], ["Cr", "4h", 0, 0.169, 0.5], ["S", "4i", 0.2328, 0, 0.6922], ["S", "8j", 0.241, 0.329, 0.7058]], "relaxed_in": "r²SCAN", "before_relaxation": {"source": "a calculated one from the Alexandria database", "space_group": "C2/m", "cell": {"a": 6.351, "b": 10.762, "c": 6.815, "beta": 108.92}, "sites": [["Na", "2a", 0, 0, 0], ["Na", "4g", 0, 0.3368, 0], ["Pd", "2d", 0, 0.5, 0.5], ["Cr", "4h", 0, 0.1654, 0.5], ["S", "4i", 0.2167, 0, 0.7051], ["S", "8j", 0.2316, 0.3317, 0.694]]}}, "notes_on_the_results": {"notes": ["Through its 6 S, each Na shares edges with 6 Na, 2 Pd and 4 Cr, and corners with 2 Pd and 4 Cr. Through its 6 S, Pd shares edges with 6 Na and 6 Cr, and corners with 6 Na. Through its 6 S, Cr shares edges with 6 Na, 3 Pd and 3 Cr, and corners with 6 Na.", "The formation energy is relative to bcc Na, fcc Pd (ferromagnetic in r²SCAN, unlike the real metal; the moments lower that metal by about 10 meV per Pd atom), antiferromagnetic bcc Cr and orthorhombic S₈.", "Calculated moments can open a gap as narrow as this crystal's in one that is really a metal, as r²SCAN's do in TaSe₂, though a real gap may also be wider."]}, "run_times": {"relaxation_and_ground_state": ["The learned potential PET-OMat, first guess at the structure, which DFT may not use (12 atoms): 11 s on 4 vCPUs (AMD EPYC).", "r²SCAN single point (12 atoms, 45 k-points, spin-polarised): 13 s on 4 vCPUs (Intel Xeon).", "r²SCAN single point, 25 runs: from 8 s (24 atoms, 120 k-points, spin-polarised, light settings) to 55 s (24 atoms, 256 k-points, spin-polarised) on 16 vCPUs, summing to 9.2 min.", "r²SCAN relaxation, 4 runs (spin-polarised): from 12 s (24 atoms, 48 k-points, 7 steps) to 40 s (24 atoms, 108 k-points, 5 steps) on 16 vCPUs, summing to 1.7 min.", "r²SCAN single point with band energies, 2 runs (24 atoms, 256 k-points, spin-polarised): 36 s (bands at 19 k-points) and 1.7 min (bands at 105 k-points) on 16 vCPUs (Intel Xeon).", "Together these used 3.6 vCPU-hours."]}}